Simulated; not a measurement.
{"formula": "SrCu2GeSi", "space_group": "I4mm", "property": "plasma frequency and Fermi velocity", "method": {"name": "r²SCAN", "program": "The DFT code and BoltzTraP2 26.3.1", "known_error": "In our tests on 28 metals, its plasma frequencies missed the measured ones by 13% in the median and were mostly too high, most of all in the magnets Fe and FeSn, at 1.7 and 2.6 times the measured."}, "notes": ["BoltzTraP2 interpolated the bands from 210 irreducible k-points. The sums over the Fermi surface are at 300 K, without spin–orbit coupling. The plasma frequency is Drude's, unscreened. All electrons are taken to have one mean free path λ, which isn't calculated. Correlations that make electrons heavier are left out."], "structure": {"cell": {"a": 4.21, "c": 10.047}, "sites": [["Sr", "2a", 0, 0, 0], ["Cu", "4b", 0, 0.5, 0.2464], ["Ge", "2a", 0, 0, 0.3778], ["Si", "2a", 0, 0, 0.6295]], "relaxed_in": "r²SCAN", "starting_structure": "a calculated one from the Open Quantum Materials Database"}, "values": {"plasma_frequency_eV": 5.88, "rms_fermi_velocity_1e5_m_per_s": 8.79, "resistivity_times_mean_free_path_1e-16_ohm_m2": 12.7, "lowest_plasma_frequency_eV": 5.39, "highest_plasma_frequency_eV": 6.75, "resistivity_times_mean_free_path_along_best_axis_1e-16_ohm_m2": 10.3, "resistivity_times_mean_free_path_along_worst_axis_1e-16_ohm_m2": 14.3}, "ground_state": {"method": "r²SCAN", "program": "dft", "energy_above_hull_meV_per_atom": 29, "magnetic_order": "none"}, "notes_on_the_results": {"notes": ["The plasma frequency is 5.39 eV in the ab plane and 6.75 along c, with a root mean square of 5.88. On their own k-mesh, these sums have 0.31 states per eV and atom at the Fermi level.", "The resistivity times λ is 14.3 × 10⁻¹⁶ Ω m² in the ab plane and 10.3 along c, with a harmonic mean of 12.7."]}, "run_times": {"this_property": ["r²SCAN single point with band energies, 3 runs (5 atoms, 512 k-points): from 13 s (bands at 89 k-points) to 27 s (bands at 320 k-points) on 4 vCPUs (AMD EPYC), summing to 59 s.", "BoltzTraP2, band interpolation and Boltzmann transport, 2 runs (5 atoms, 3 bands): 10 s (89 irreducible k-points) and 11 s (210 irreducible k-points) on 4 vCPUs (AMD EPYC).", "Together these used 5.3 vCPU-minutes."]}}